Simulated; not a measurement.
{"formula": "C24H36N2O6", "space_group": "P-1", "property": "spin–orbit splittings at the band edges", "method": {"name": "r²SCAN with spin–orbit coupling", "program": "dft", "known_error": "In our tests on 11 semiconductors with no atom heavier than tellurium, r²SCAN's split-off energies were typically 5% under the measured ones (in Carrier and Wei, arXiv:cond-mat/0403409), while its gaps are usually too narrow, and its spin splittings have had only one test against measurement (Sakano et al., arXiv:1205.3005)."}, "notes": ["The bands, and so the gap, were made self-consistent with spin–orbit coupling, with no atom moved.", "The crystal has an inversion, which with time reversal keeps every level twofold, so no band's spins are split.", "Coordinates of k are in the reciprocal axes of the conventional cell.", "The remaining notes are on the crystal's structure and ground state.", "In a crystal of molecules, the gap in r²SCAN+rVV10 was typically 35 to 45% narrower than by G₀W₀ in our tests."], "values": {"r²SCAN_gap_without_the_coupling_eV": 3.04, "r²SCAN_gap_with_the_coupling_eV": 3.04, "valence_top_at": "zone-boundary point k = (0.5, −0.5, 0.5)", "conduction_bottom_at": "zone-boundary point k = (0.5, −0.5, 0.5)", "valence_spin_splitting_meV": 0, "valence_spin_splitting_coefficient_α_eV_Å": 0, "conduction_spin_splitting_meV": 0, "conduction_spin_splitting_coefficient_α_eV_Å": 0}, "structure": {"cell": {"a": 7.156, "b": 7.995, "c": 9.695, "alpha": 97.84, "beta": 89.23, "gamma": 93.28}, "sites": [["C", "2i", 0.0058, 0.0355, 0.4311], ["C", "2i", 0.1483, 0.0392, 0.6697], ["C", "2i", 0.1335, 0.9616, 0.8037], ["C", "2i", 0.2537, 0.5296, 0.6523], ["C", "2i", 0.3071, 0.5256, 0.789], ["C", "2i", 0.2885, 0.6383, 0.4265], ["C", "2i", 0.2779, 0.7502, 0.1995], ["C", "2i", 0.3513, 0.6343, 0.568], ["C", "2i", 0.3535, 0.7463, 0.3405], ["C", "2i", 0.4617, 0.6248, 0.8435], ["C", "2i", 0.437, 0.2731, 0.2399], ["C", "2i", 0.508, 0.7322, 0.6245], ["H", "2i", -0.0103, 0.324, 0.9758], ["H", "2i", -0.0037, 0.9808, 0.8519], ["H", "2i", 0.0019, 0.8266, 0.5497], ["H", "2i", 0.1397, 0.1767, 0.6916], ["H", "2i", 0.1423, 0.0108, 0.3821], ["H", "2i", 0.1257, 0.417, 0.0906], ["H", "2i", 0.1334, 0.4514, 0.61], ["H", "2i", 0.1499, 0.8259, 0.7845], ["H", "2i", 0.1774, 0.5459, 0.388], ["H", "2i", 0.2273, 0.4462, 0.8533], ["H", "2i", 0.2311, 0.1525, 0.9575], ["H", "2i", 0.2847, 0.0139, 0.621], ["H", "2i", 0.2885, 0.9587, 0.9856], ["H", "2i", 0.314, 0.198, 0.1997], ["H", "2i", 0.408, 0.0565, 0.8666], ["H", "2i", 0.4101, 0.1891, 0.4394], ["H", "2i", 0.4631, 0.8424, 0.3727], ["H", "2i", 0.5036, 0.6223, 0.9501], ["O", "2i", 0.0926, 0.3061, 0.0387], ["O", "2i", 0.1506, 0.6424, 0.1532], ["O", "2i", 0.3452, 0.8683, 0.1348], ["N", "2i", 0.2756, 0.0368, 0.9086]], "relaxed_in": "r²SCAN+rVV10", "starting_structure": "a measured one from the Crystallography Open Database"}, "ground_state": {"method": "r²SCAN+rVV10", "program": "dft", "energy_above_hull_meV_per_atom": 111, "magnetic_order": "none"}, "notes_on_the_results": {"notes": ["Without the coupling, neither edge is a threefold level that lies clear of the other bands, so no split-off energy is given.", "The remaining notes are on the crystal's structure and ground state.", "Its volume ends 8% smaller than in the measured structure from which it began. The calculation leaves out thermal and zero-point expansion."]}, "run_times": {"this_property": ["r²SCAN single point, 2 runs (68 atoms): 14 s (24 k-points) and 22 s (72 k-points) on 16 vCPUs (Intel Xeon).", "r²SCAN single point with band energies, 2 runs (68 atoms, 24 k-points): 13 s (bands at 17 k-points) and 14 s (bands at 82 k-points) on 16 vCPUs.", "r²SCAN+SOC single point with band energies (68 atoms, 24 k-points, with a search for the band edges over many further k-points): 27 s on 16 vCPUs (Intel Xeon).", "Together these used 24 vCPU-minutes."]}}